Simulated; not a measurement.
{"reaction": "YCp2Cl → YCp2 + Cl", "what": "Loss of Cl from chlorobis(cyclopentadienyl)yttrium as a radical, in the gas", "ligands": {"Cp": "cyclopentadienyl"}, "about": "Each species is calculated as one uncharged molecule in vacuum, in its lowest form found, whatever its form in a real solid, liquid or vapour. Molecules are chosen to fill series, and some have never been made.", "series": ["Loss of Cl from MCp2Cl as a radical, in the gas", "Loss of X from YCp2X as a radical, in the gas"], "method": {"program": "The DFT code, in Gaussian basis sets, with all electrons and scalar relativity (X2C).", "structures": "Shapes, conformers and spins were searched with the learned potential OrbMol-v2. The lowest few of each spin were then relaxed in PBE0-D3(BJ), which also gave the harmonic vibrations. That used x2c-TZVPPall on C and H, and the energies' basis on other atoms.", "energies": "Single points on those structures, each with a search for lower electronic states, in x2c-TZVPPall (quadruple zeta from K on) with added diffuse functions, and with no counterpoise correction. Open shells are unrestricted, and so is a singlet where that lowers it. Each species has the spin that is lowest in ωB97M-V, which is the main method. ωB97M(2) is a double hybrid. Its second-order term can fail badly for a partly filled d shell, above all in the first row.", "CCSD(T)": "On restricted Hartree–Fock orbitals, in x2c-TZVPPall, plus MP2's change on going to x2c-QZVPPall with added diffuse functions. Hf to Hg instead have cc-pwCVTZ-PP and cc-pwCVQZ-PP, with core potentials. The valence is correlated, with any shells just under it, and the rest is frozen. It isn't extrapolated to a complete basis.", "thermal_terms": "An ideal gas at 1 bar, of rigid rotors with PBE0-D3(BJ)'s unscaled harmonic vibrations. The entropy of modes under about 100 cm⁻¹ is damped by Grimme's formula. Only one conformer counts, so entropies and free energies of floppy molecules are rough. All the methods share these terms, and the spin–orbit shift.", "charges_and_bond_orders": "Intrinsic charges and spin populations come from the DFT code's own form of intrinsic atomic orbitals, and bond orders are Wiberg–Mayer indices in similar orbitals.", "spin_orbit_coupling": "Its shift is that of self-consistent two-component PBE0, in a triple-zeta basis with spin–orbit core potentials on heavy atoms. A light degenerate radical has its first-order lowering instead, and a free F, Cl or Br atom has its hydride's shift plus that lowering (an atom's from the DFT code's built-in PBE atom)."}, "check_against_measurements": "This reaction counts as unchecked, as the check had too few cases like it. On 30 measured transition metals' bond enthalpies (nearly all to F, Cl or methyl, and none of them to Zr or Hf), ωB97M-V is off by a mean of 18 kJ/mol (4.8%), and passes the marks that were set beforehand.", "check_of_the_search": "Of 139 random reactions that were searched again, with 2.5 times the effort and other random starts, 0 of 263 species and 2 of 32 saddles came out over 4 kJ/mol lower. The largest fall in a barrier was 41 kJ/mol (13%). The reaction enthalpies moved by a mean of 0.1 kJ/mol (0.04%). That leaves out 1 whose repeat hadn't ended.", "doubts": ["Some of these results are doubtful; see the notes after them."], "products_less_reactants": {"enthalpy_at_298_K_kJ_per_mol": {"ωB97M-V": 544.8, "PBE0-D3(BJ)": 530.0, "r²SCAN-D4": 534.6, "ωB97M(2)": 530.7, "CCSD(T)": 533.0}, "agreement": "The 5 values agree on its sign. They span 15 kJ/mol, or 3% of ωB97M-V's.", "its_parts_kJ_per_mol": {"ωB97M-V electronic energy": 551.0, "spin–orbit shift": -3.7, "PBE0-D3(BJ) zero-point energy": -4.0, "heating to 298 K": 1.4}, "PBE0-D3(BJ)_entropy_at_298_K_J_per_mol_K": 125, "ωB97M-V_Gibbs_energy_at_1_bar_kJ_per_mol": {"298 K": 507, "500 K": 481, "700 K": 454}, "D3(BJ)_dispersion's_part_of_PBE0's_value_kJ_per_mol": 9.9}, "the_broken_bond_in_PBE0-D3(BJ)": {"ligand": "Cl", "distances_Å": {"Y–Cl": 2.498}, "bond_order": 0.84, "relaxed_force_constant_N_per_m": 153, "ligand's_intrinsic_charge_e": -0.49, "ligand's_Bader_charge_e": -0.77, "electronic_energy_to_part_the_unrelaxed_fragments_kJ_per_mol": 537, "their_relaxation_afterwards_kJ_per_mol": {"the rest": -1, "the ligand": 0}}, "ceilings_on_the_rate": {"method": "A rough ceiling, as no path was searched: the equilibrium constant, times the rate at which the two products would rejoin if every collision of hard spheres 5 Å across did so, and at most kT/h. A barrier to rejoining, a change of spin or the need to line up makes the real rate lower, perhaps by powers of ten. It's the forward rate alone, in the high-pressure limit, so a small molecule at a reactor's pressure can be far slower, and a surface far faster. The rates aren't checked against measurements, and an error of 10 kJ/mol changes one 8-fold at 300 °C. The methods share their entropies, whose error can be tenfold too, and isn't in the spread.", "200 °C": {"log10_of_the_rate_per_s": {"ωB97M-V": -43.6, "PBE0-D3(BJ)": -42.0, "r²SCAN-D4": -42.5, "ωB97M(2)": -42.1, "CCSD(T)": -42.3}, "spread_across_methods_in_powers_of_ten": 1.6, "in_ωB97M-V": {"set_by": "the products' parting", "ΔH_kJ_per_mol": 545, "log10_of_the_prefactor_of_exp(−ΔH/RT)_per_s": 16.5}}, "300 °C": {"log10_of_the_rate_per_s": {"ωB97M-V": -33.1, "PBE0-D3(BJ)": -31.8, "r²SCAN-D4": -32.2, "ωB97M(2)": -31.8, "CCSD(T)": -32.1}, "spread_across_methods_in_powers_of_ten": 1.4, "in_ωB97M-V": {"set_by": "the products' parting", "ΔH_kJ_per_mol": 545, "log10_of_the_prefactor_of_exp(−ΔH/RT)_per_s": 16.5}}, "400 °C": {"log10_of_the_rate_per_s": {"ωB97M-V": -25.7, "PBE0-D3(BJ)": -24.6, "r²SCAN-D4": -25.0, "ωB97M(2)": -24.7, "CCSD(T)": -24.8}, "spread_across_methods_in_powers_of_ten": 1.2, "in_ωB97M-V": {"set_by": "the products' parting", "ΔH_kJ_per_mol": 545, "log10_of_the_prefactor_of_exp(−ΔH/RT)_per_s": 16.5}}}, "species": [{"species": "YCp2Cl", "name": "chlorobis(cyclopentadienyl)yttrium", "formula": "C10H10ClY", "spin": "singlet", "starts_relaxed": {"by the learned potential": 32, "by DFT, until clearly higher": 1}, "in_PBE0-D3(BJ)": {"bonds_to_the_centre": [{"ligand": "Cp", "count": 2, "binds": "by 5 of its 5 possible donor atoms", "distances_Å": {"Y–C": [2.61, 2.614, 2.615, 2.615, 2.623]}, "sum_of_those_bonds'_orders": 1.07, "ligand's_intrinsic_charge_e": -0.38}, {"ligand": "Cl", "count": 1, "distances_Å": {"Y–Cl": 2.498}, "bond_order": 0.84, "relaxed_force_constant_N_per_m": 153, "ligand's_intrinsic_charge_e": -0.49}], "angles_degrees": {"Cl–Y–Cp": [114], "Cp–Y–Cp": [132]}, "centre's_charge_e": {"intrinsic": 1.25, "Bader": 1.99}, "dipole_moment_D": 3.42, "highest_filled_level_eV": -6.71, "orbital_gap_eV": 5.08, "zero_point_energy_kJ_per_mol": 443.0, "entropy_at_298_K_J_per_mol_K": 465, "strongest_harmonic_infrared_bands_[cm⁻¹,km/mol]": [[325, 52], [337, 62], [801, 344], [807, 66], [1039, 67]], "atoms_Å": "Y 0.000 0.000 0.000; C 1.386 1.737 1.377; C 2.225 0.609 1.249; C 1.647 -0.444 1.982; C 0.453 0.032 2.570; C 0.296 1.383 2.200; H 1.564 2.711 0.942; H 3.133 0.554 0.669; H 2.055 -1.440 2.084; H -0.209 -0.530 3.213; H -0.512 2.034 2.499; C -2.358 -1.122 0.106; C -2.090 -0.940 -1.269; C -2.075 0.442 -1.528; C -2.337 1.119 -0.314; C -2.524 0.150 0.692; H -2.456 -2.072 0.614; H -1.904 -1.720 -1.992; H -1.889 0.901 -2.488; H -2.415 2.189 -0.186; H -2.750 0.347 1.729; Cl 1.433 -0.794 -1.885"}}, {"species": "YCp2", "name": "bis(cyclopentadienyl)yttrium", "formula": "C10H10Y", "spin": "doublet", "⟨S²⟩_in_ωB97M-V": 0.751, "starts_relaxed": {"by the learned potential": 32, "by DFT, until clearly higher": 3}, "in_PBE0-D3(BJ)": {"bonds_to_the_centre": [{"ligand": "Cp", "count": 2, "binds": "by 5 of its 5 possible donor atoms", "distances_Å": {"Y–C": [2.611, 2.612, 2.614, 2.622, 2.627]}, "sum_of_those_bonds'_orders": 1.11, "ligand's_intrinsic_charge_e": -0.4}], "angles_degrees": {"Cp–Y–Cp": [136]}, "centre's_charge_e": {"intrinsic": 0.79, "Bader": 1.38}, "centre's_intrinsic_spin_population": 0.97, "dipole_moment_D": 0.14, "highest_filled_level_eV": -3.43, "orbital_gap_eV": 1.95, "zero_point_energy_kJ_per_mol": 439.0, "entropy_at_298_K_J_per_mol_K": 425, "strongest_harmonic_infrared_bands_[cm⁻¹,km/mol]": [[788, 168], [795, 180], [851, 52], [1038, 49], [3229, 101]], "atoms_Å": "Y 0.000 0.000 0.000; C 0.299 0.209 -2.585; C 0.656 -1.117 -2.268; C 1.850 -1.074 -1.516; C 2.226 0.276 -1.367; C 1.263 1.071 -2.023; H -0.562 0.514 -3.163; H 0.127 -2.008 -2.573; H 2.388 -1.929 -1.133; H 3.102 0.641 -0.851; H 1.276 2.148 -2.100; C -2.515 0.608 -0.362; C -2.476 -0.087 0.864; C -1.775 0.711 1.792; C -1.385 1.902 1.142; C -1.846 1.837 -0.189; H -2.990 0.266 -1.269; H -2.919 -1.052 1.060; H -1.582 0.462 2.825; H -0.852 2.728 1.589; H -1.716 2.599 -0.943"}}, {"species": "Cl", "name": "chlorine atom", "formula": "Cl", "smiles": "[Cl]", "spin": "doublet", "⟨S²⟩_in_ωB97M-V": 0.752}], "notes_on_the_results": {"doubts": ["The DFT code warned of YCp2 in CCSD(T) (large singles), so that method's value is less sure."]}, "run_times": ["search over shapes, conformers and spins, with the learned potential OrbMol-v2, 2 runs (21 to 22 atoms): 103 to 171 s each on 4 vCPUs (AMD EPYC).", "PBE0-D3(BJ) relaxations and vibrations, in the DFT code (22 atoms): 248 s on 16 vCPUs (AMD EPYC).", "single points in four functionals, with PBE0's charges and bond orders, in the DFT code (22 atoms): 153 s on 16 vCPUs (AMD EPYC).", "PBE0-D3(BJ) relaxations and vibrations, in the DFT code (21 atoms): 814 s on 8 vCPUs (AMD EPYC).", "single points in four functionals, with PBE0's charges and bond orders, in the DFT code (21 atoms): 491 s on 8 vCPUs (AMD EPYC).", "PBE0-D3(BJ) relaxations and vibrations, in the DFT code (1 atoms): 5 s on 4 vCPUs (Intel Xeon).", "single points in four functionals, with PBE0's charges and bond orders, in the DFT code (1 atoms): 7 s on 4 vCPUs (Intel Xeon).", "PBE0 single points without and with spin–orbit coupling, in the DFT code, 2 runs (21 to 22 atoms): 33 to 301 s each on 8 vCPUs (AMD EPYC).", "CCSD(T) in a triple-zeta basis, and MP2 in a quadruple-zeta one, in the DFT code, 2 runs (21 to 22 atoms): 35 to 146 s each on one H200.", "PBE0 single points without and with spin–orbit coupling, in the DFT code (2 atoms): 3 s on 4 vCPUs (AMD EPYC).", "CCSD(T) in a triple-zeta basis, and MP2 in a quadruple-zeta one, in the DFT code (1 atoms): 4 s on 4 vCPUs (AMD EPYC).", "PBE0-D3(BJ) single points of the two unrelaxed fragments, in the DFT code (21 atoms): 34 s on 8 vCPUs (AMD EPYC)."]}